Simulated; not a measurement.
{"material": "amorphous SiO₂/largely crystalline HfO₂ with an oxide layer of 50% Ga and 50% In", "family": "dipole layers between amorphous silica and largely crystalline hafnia", "design": {"dopant": "Ga", "codopant": "In", "share": 50}, "added_cations_1e14_per_cm2": {"Ga": 3.63, "In": 3.63}, "method": "Learned potentials made this structure. NEP89 quenched the two films, and PET-MAD relaxed them, and then, with every mass set to 25 u, melted the middle of the stack at 5000 K, held it at 3200 K for 4.5 ps, cooled it to 1400 K in 9 ps and then to 100 K, and relaxed it. r²SCAN at 500 eV (PAW, Γ point, dipole correction) then relaxed it for up to 12 steps, towards 0.12 eV/Å. Atoms tagged 0 stayed where the potentials put them, and those tagged 2 moved as one body. The undoped stacks' and crystalline oxides' values were calculated beforehand in the DFT code, with the same PAW files. A threshold shift is the vacuum step of a blank, which is the same stack with a layer of HfO₂, less this stack's.", "check_against_measurements": "This method missed its check: for six elements, differences between mean shifts were 0.32 V off, where 0.25 was allowed and predicting no change gives 0.44. That supports a large change's direction, and not its size. The other quantities are unchecked. No measured shift was compared for Ga. No measured shift was compared for In.", "limits": "There is no silicon channel, gate metal or fixed charge, and the layer was put at the interface by hand. The potentials have no explicit long-range electrostatics. PET-MAD's energies favour large dipoles more than r²SCAN's do, so it probably exaggerates differences between layers. The slab's free faces can set its gap. The melt's height is fixed by an assumed volume for each oxide, which the added thickness mostly repeats.", "note": "This is one small glass. Its step scatters from glass to glass by 0.6 to 1.2 V, depending on the layer, so only the mean of many is a prediction. A state's shares are as the DFT code divides it among the atoms, and another division would give other shares.", "zero_of_the_shifts": "The blank only adds HfO₂ to HfO₂, which should shift nothing, yet its vacuum step lies 0.26 ± 0.05 V from that of the stack with no layer, for an unknown cause. So the zero of these shifts is unsure by about that much, and those from the blank were mostly more negative than the measured ones. This layer's mean shift is negative from the blank and positive from the stack with no layer, so the calculation doesn't show which way it moves a threshold.", "threshold_shift_of_all_cells_V": {"mean": -0.091, "standard_error": 0.069, "cells": 128, "mean_from_the_stack_with_no_layer": 0.173}, "r2SCAN": {"vacuum_step_hafnia_less_silica_eV": -0.575, "slab_gap_eV": 3.268, "highest_filled_state_shares": {"Si": 0.0, "O": 0.95, "Hf": 0.03, "Ga": 0.0, "In": 0.01}, "lowest_empty_state_shares": {"Si": 0.07, "O": 0.57, "Hf": 0.05, "Ga": 0.08, "In": 0.24}, "threshold_shift_V": -0.673, "largest_force_left_eV_per_angstrom": 0.057, "dopants": {"Ga": {"effective_coordination_number": 4.29, "oxygen_bond_angstrom": 1.89, "share_of_its_oxygens_on_Si": 0.47, "share_of_its_oxygens_on_Hf": 0.47}, "In": {"effective_coordination_number": 4.58, "oxygen_bond_angstrom": 2.111, "share_of_its_oxygens_on_Si": 0.5, "share_of_its_oxygens_on_Hf": 0.44}}, "Si_O_Si_bridges": 42, "oxygens_on_one_Si": 13, "O_O_bonds": 0}, "structure_from_the_learned_potentials": {"cell_angstrom": [10.5, 10.5, 29.0], "elements": "Si O O O O O O Si O Si O O Si O Si Si O O O O O O O Si O Si Si Si O Si O O Si O Si O O O Si Si O O O O O O Si Si O O O O O O Si Si O O O O O Si Si O O O O Si O Si O Si Hf O O Hf O O Hf Hf Hf O O Hf O O Hf O O O O O O Hf Hf O O Hf O O O O O O O O Hf O O Hf O O Hf Hf O O Hf O O O O O O Hf O Hf O O O Hf O O O Hf Hf Hf Hf O O O O O Hf Hf Ga O O O O O O Ga O O Ga O In In O Ga In O In O", "tags": "11101010101011101001100101010110001111101001011000011100110100110100000121111222111222112121221211121112111222122122121122212111121221212121222211111111111111111111", "positions_angstrom": [[8.509, 4.205, 12.12], [1.453, 0.344, 11.766], [9.839, 9.155, 11.638], [4.388, 4.452, 6.29], [3.317, 5.71, 18.851], [7.135, 4.186, 6.223], [1.703, 2.783, 12.506], [8.097, 5.47, 6.599], [4.889, 6.554, 10.943], [2.338, 1.19, 6.035], [6.159, 1.178, 10.036], [5.652, 2.505, 7.668], [4.801, 7.837, 9.771], [3.174, 7.6, 9.804], [3.76, 0.576, 14.349], [0.326, 8.301, 8.66], [7.736, 9.618, 10.133], [5.387, 7.601, 8.268], [7.51, 8.94, 7.201], [6.834, 0.252, 12.372], [2.201, 5.381, 11.122], [2.685, 3.723, 8.003], [7.8, 0.941, 7.792], [9.766, 2.47, 9.784], [9.202, 10.196, 5.646], [7.916, 1.282, 13.114], [0.176, 9.542, 5.977], [5.054, 2.519, 16.344], [9.549, 5.746, 5.898], [2.52, 1.56, 11.741], [7.794, 7.495, 11.636], [5.148, 8.707, 6.006], [6.307, 1.23, 8.439], [0.181, 9.492, 7.592], [0.288, 10.184, 10.845], [9.934, 4.923, 12.853], [9.452, 7.844, 9.449], [2.909, 7.531, 12.537], [7.539, 4.495, 9.223], [5.132, 10.328, 6.262], [4.303, 9.439, 17.905], [1.743, 5.409, 6.062], [5.978, 4.854, 8.504], [9.853, 3.545, 11.038], [0.517, 6.892, 7.869], [2.956, 1.94, 10.19], [3.122, 6.707, 11.213], [0.481, 6.482, 6.296], [0.49, 7.967, 5.51], [2.345, 2.781, 5.577], [3.814, 0.568, 5.717], [5.273, 9.178, 10.591], [1.097, 9.216, 9.79], [8.293, 2.987, 9.195], [2.765, 4.144, 6.432], [6.256, 7.944, 6.937], [7.595, 4.877, 10.82], [9.784, 8.706, 17.874], [8.501, 5.274, 8.174], [3.677, 1.062, 12.773], [6.557, 0.323, 5.6], [7.849, 10.387, 6.53], [6.475, 10.292, 10.852], [9.888, 0.898, 10.17], [1.267, 0.123, 5.405], [0.695, 2.786, 9.1], [5.297, 0.058, 7.888], [2.272, 2.344, 8.748], [1.971, 1.234, 7.618], [5.749, 4.013, 7.114], [7.004, 6.656, 6.319], [8.681, 8.441, 10.746], [10.006, 2.248, 23.16], [4.766, 0.895, 19.547], [7.232, 3.986, 19.947], [3.224, 2.16, 19.139], [8.166, 4.266, 16.354], [3.608, 3.997, 23.586], [2.165, 7.496, 22.065], [4.756, 5.745, 23.152], [3.225, 7.718, 18.137], [4.204, 7.229, 16.422], [6.416, 2.163, 17.24], [10.004, 5.747, 23.168], [6.006, 5.746, 21.568], [6.048, 0.495, 23.534], [0.085, 2.2, 19.528], [8.801, 2.445, 18.277], [8.856, 7.498, 23.595], [10.204, 0.84, 16.003], [8.859, 0.504, 23.594], [9.405, 6.265, 18.426], [8.857, 3.996, 23.59], [4.754, 9.243, 23.158], [7.994, 7.738, 18.033], [0.755, 9.241, 21.583], [4.757, 3.531, 19.466], [6.397, 2.138, 19.367], [5.079, 6.704, 14.063], [0.799, 3.999, 23.533], [7.306, 7.84, 19.884], [6.891, 9.498, 17.79], [2.015, 3.74, 19.933], [3.283, 9.244, 21.771], [9.772, 6.502, 15.408], [1.455, 6.52, 17.492], [1.168, 5.596, 19.31], [8.535, 2.248, 21.771], [0.799, 0.497, 23.533], [7.421, 7.498, 22.061], [6.586, 5.772, 18.125], [3.607, 7.495, 23.585], [10.006, 9.247, 23.17], [5.198, 5.543, 19.585], [8.534, 9.25, 21.784], [3.28, 5.746, 21.769], [8.581, 2.181, 16.216], [0.762, 2.246, 21.577], [1.978, 0.556, 19.96], [7.191, 0.454, 20.017], [0.754, 5.75, 21.581], [3.286, 2.244, 21.776], [6.048, 4.002, 23.533], [0.431, 7.704, 16.34], [3.608, 0.494, 23.589], [5.722, 9.474, 19.462], [1.332, 1.983, 17.972], [1.659, 9.452, 17.607], [4.872, 1.421, 15.132], [7.422, 0.498, 22.066], [1.687, 7.598, 19.857], [8.533, 5.749, 21.78], [6.047, 7.492, 23.529], [8.409, 4.562, 18.374], [7.419, 3.999, 22.061], [0.58, 9.468, 19.416], [4.754, 2.246, 23.165], [5.122, 3.986, 15.745], [6.008, 2.252, 21.582], [10.133, 4.198, 19.472], [0.798, 7.498, 23.543], [6.008, 9.242, 21.576], [2.17, 3.995, 22.06], [2.171, 0.494, 22.062], [3.461, 7.728, 14.292], [9.45, 0.816, 12.973], [2.233, 0.818, 14.998], [7.83, 2.734, 12.367], [9.882, 3.22, 14.953], [1.866, 8.077, 15.105], [3.75, 2.231, 17.253], [0.899, 4.369, 11.867], [7.049, 7.516, 16.139], [7.661, 5.02, 13.418], [9.139, 4.964, 14.743], [7.56, 1.403, 14.695], [6.374, 6.429, 12.52], [0.418, 1.615, 14.069], [9.837, 0.395, 19.699], [1.394, 0.595, 16.744], [5.8, 5.847, 15.947], [4.7, 7.604, 19.59], [5.538, 9.015, 16.236], [4.287, 9.519, 14.549]]}, "structure_after_r2SCAN": {"cell_angstrom": [10.5, 10.5, 29.0], "elements": "Si O O O O O O Si O Si O O Si O Si Si O O O O O O O Si O Si Si Si O Si O O Si O Si O O O Si Si O O O O O O Si Si O O O O O O Si Si O O O O O Si Si O O O O Si O Si O Si Hf O O Hf O O Hf Hf Hf O O Hf O O Hf O O O O O O Hf Hf O O Hf O O O O O O O O Hf O O Hf O O Hf Hf O O Hf O O O O O O Hf O Hf O O O Hf O O O Hf Hf Hf Hf O O O O O Hf Hf Ga O O O O O O Ga O O Ga O In In O Ga In O In O", "tags": "11101010101011101001100101010110001111101001011000011100110100110100000121111222111222112121221211121112111222122122121122212111121221212121222211111111111111111111", "positions_angstrom": [[8.473, 4.23, 12.053], [1.436, 0.424, 11.706], [9.838, 9.175, 11.617], [4.388, 4.452, 6.29], [3.277, 6.027, 18.549], [7.135, 4.186, 6.223], [1.678, 2.879, 12.372], [8.097, 5.47, 6.599], [4.827, 6.549, 10.851], [2.338, 1.19, 6.035], [6.143, 1.182, 10.028], [5.652, 2.505, 7.668], [4.762, 7.86, 9.74], [3.137, 7.659, 9.736], [3.762, 0.741, 14.183], [0.326, 8.301, 8.66], [7.718, 9.635, 10.111], [5.387, 7.601, 8.268], [7.51, 8.94, 7.201], [6.808, 0.253, 12.352], [2.159, 5.398, 10.945], [2.685, 3.723, 8.003], [7.8, 0.941, 7.792], [9.746, 2.453, 9.75], [9.202, 10.196, 5.646], [7.887, 1.327, 13.029], [0.176, 9.542, 5.977], [5.039, 2.774, 16.075], [9.549, 5.746, 5.898], [2.505, 1.643, 11.656], [7.791, 7.515, 11.594], [5.148, 8.707, 6.006], [6.307, 1.23, 8.439], [0.181, 9.492, 7.592], [0.279, 10.204, 10.817], [9.89, 5.072, 12.655], [9.443, 7.862, 9.428], [2.824, 7.489, 12.465], [7.526, 4.485, 9.193], [5.132, 10.328, 6.262], [4.305, 9.731, 17.557], [1.743, 5.409, 6.062], [5.978, 4.854, 8.504], [9.806, 3.5, 11.018], [0.517, 6.892, 7.869], [3.008, 1.958, 10.13], [3.07, 6.721, 11.118], [0.481, 6.482, 6.296], [0.49, 7.967, 5.51], [2.345, 2.781, 5.577], [3.814, 0.568, 5.717], [5.253, 9.178, 10.578], [1.097, 9.214, 9.787], [8.278, 2.983, 9.154], [2.765, 4.144, 6.432], [6.256, 7.944, 6.937], [7.566, 4.903, 10.763], [9.748, 9.006, 17.625], [8.501, 5.274, 8.174], [3.717, 1.209, 12.614], [6.557, 0.323, 5.6], [7.849, 10.387, 6.53], [6.452, 10.292, 10.84], [9.877, 0.872, 10.071], [1.267, 0.123, 5.405], [0.701, 2.793, 9.118], [5.297, 0.058, 7.888], [2.272, 2.344, 8.748], [1.971, 1.234, 7.618], [5.749, 4.013, 7.114], [7.004, 6.656, 6.319], [8.676, 8.468, 10.724], [9.952, 2.576, 22.87], [4.727, 1.211, 19.232], [7.197, 4.318, 19.674], [3.191, 2.498, 18.862], [8.174, 4.489, 16.127], [3.554, 4.324, 23.297], [2.112, 7.823, 21.775], [4.703, 6.072, 22.863], [3.172, 8.047, 17.832], [4.134, 7.49, 16.109], [6.386, 2.464, 16.993], [9.95, 6.075, 22.879], [5.952, 6.074, 21.278], [5.994, 0.822, 23.244], [0.063, 2.499, 19.262], [8.744, 2.723, 18.072], [8.803, 7.826, 23.305], [10.202, 1.045, 15.825], [8.806, 0.832, 23.305], [9.359, 6.571, 18.118], [8.804, 4.323, 23.3], [4.701, 9.57, 22.869], [7.958, 8.044, 17.765], [0.702, 9.568, 21.293], [4.725, 3.864, 19.186], [6.367, 2.463, 19.107], [5.072, 6.874, 13.86], [0.745, 4.326, 23.243], [7.256, 8.132, 19.6], [6.891, 9.814, 17.515], [1.99, 4.062, 19.651], [3.23, 9.572, 21.481], [9.76, 6.741, 15.119], [1.408, 6.836, 17.202], [1.15, 5.915, 19.013], [8.482, 2.576, 21.481], [0.746, 0.825, 23.243], [7.368, 7.825, 21.772], [6.526, 6.052, 17.836], [3.554, 7.823, 23.296], [9.953, 9.574, 22.88], [5.144, 5.878, 19.308], [8.481, 9.577, 21.494], [3.226, 6.073, 21.48], [8.569, 2.39, 16.043], [0.709, 2.574, 21.288], [1.926, 0.897, 19.672], [7.144, 0.769, 19.73], [0.7, 6.078, 21.291], [3.233, 2.572, 21.486], [5.995, 4.33, 23.244], [0.349, 7.998, 16.061], [3.555, 0.821, 23.3], [5.681, 9.801, 19.16], [1.303, 2.311, 17.691], [1.66, 9.732, 17.391], [4.89, 1.572, 14.957], [7.368, 0.826, 21.777], [1.655, 7.913, 19.575], [8.48, 6.076, 21.49], [5.994, 7.82, 23.239], [8.388, 4.86, 18.117], [7.365, 4.326, 21.771], [0.53, 9.768, 19.153], [4.701, 2.573, 22.876], [5.126, 4.208, 15.393], [5.955, 2.58, 21.293], [10.128, 4.506, 19.149], [0.744, 7.825, 23.253], [5.955, 9.569, 21.286], [2.116, 4.323, 21.771], [2.118, 0.822, 21.772], [3.431, 7.878, 14.186], [9.422, 0.89, 12.823], [2.247, 1.028, 14.807], [7.747, 2.773, 12.285], [9.855, 3.387, 14.729], [1.81, 8.394, 14.88], [3.717, 2.562, 16.972], [0.843, 4.441, 11.717], [7.03, 7.776, 15.881], [7.638, 5.06, 13.317], [9.153, 5.158, 14.561], [7.566, 1.448, 14.61], [6.346, 6.419, 12.38], [0.381, 1.759, 13.893], [9.805, 0.705, 19.434], [1.416, 0.871, 16.537], [5.764, 6.085, 15.731], [4.64, 7.938, 19.293], [5.583, 9.308, 15.932], [4.269, 9.688, 14.302]]}, "run_times": ["melt and quench of 2 cells with the learned potential PET-MAD, 64 runs (164 atoms): 2,065 to 4,685 s each on 4 vCPUs (AMD EPYC, Intel Xeon).", "r²SCAN relaxation, 128 runs (164 atoms): 97 to 764 s each on 16 vCPUs (AMD EPYC, Intel Xeon).", "HSE06 single point, 4 runs (164 atoms): 404 to 773 s each on 16 vCPUs (AMD EPYC, Intel Xeon)."]}